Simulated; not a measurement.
{"formula": "MgNi2IrB", "space_group": "P4/mmm", "property": "orbital make-up of the electronic states", "method": {"name": "r²SCAN, with Löwdin's projections of the states", "program": "our DFT code", "known_error": "In our tests on 61 crystals, our DFT code and VASP agreed within 0.05 eV on a centre and 1 point on a share nine times in ten, but another choice of orbitals often changes a share by 10 to 60% of itself, and typically moves a centre by 0.1 eV, or by 0.3 for an early metal's d and 0.7 for a metal's p."}, "notes": ["Our DFT code projects the states on free atoms' orbitals, made orthogonal by Löwdin's method, and our own script averages over energy, so counts and shares are approximate.", "A shell's centre is the mean energy of the middle 80% of its filled states, over all its element's atoms, and its marks are the means around their 10% and 90% points. Its count includes its share of the bonds, so a formally empty shell has one too.", "Energies are from the Fermi level, and states are counted down to −12 eV, or −17 for B 2p. A shell may have gaps between its marks, so its centre is a mean and needn't be a level. Weight in a distant band can pull a mark far out, and the centre too.", "Densities of states are of both spins, and are converged to about 5%, except beside narrow peaks and in dips. Those at the Fermi level are averaged over about 0.1 eV, so beside a steep edge they take in its tail.", "The rest of the states lies in shells that aren't named, such as most elements' outer s, or in no orbital, as between the atoms. Most metals' empty p shells aren't projected on, so their neighbours' counts and shares take in part of that weight.", "These states are calculated without spin–orbit coupling, which would split Ir 5d."], "structure": {"cell": {"a": 3.866, "c": 4.025}, "sites": [["Mg", "1a", 0, 0, 0], ["Ni", "2e", 0, 0.5, 0.5], ["Ir", "1c", 0.5, 0.5, 0], ["B", "1d", 0.5, 0.5, 0.5]], "relaxed_in": "r²SCAN", "starting_structure": "a calculated one from the Alexandria database"}, "values": {"filled_shells": {"Ni 3d": {"electrons_per_atom": 8.9, "centre_eV": -1.86, "lower_mark_eV": -3.9, "upper_mark_eV": -0.6}, "Ir 5d": {"electrons_per_atom": 8.2, "centre_eV": -3.15, "lower_mark_eV": -5.8, "upper_mark_eV": -0.9}, "B 2p": {"electrons_per_atom": 2.8, "centre_eV": -4.96, "lower_mark_eV": -6.9, "upper_mark_eV": -2.0}}, "states_at_the_fermi_level_per_eV_per_atom": 0.1, "mean_states_per_eV_per_atom_in_ranges_from_the_fermi_level": {"−1.5 to 0 eV": 1.26, "−0.3 to 0 eV": 0.33, "0 to 0.3 eV": 0.14, "0 to 1.5 eV": 0.33}, "shares_at_the_fermi_level_percent": {"Ni 3d": 61, "Ir 5d": 27, "B 2p": 4, "the rest": 9}, "states_at_the_fermi_level_per_eV_per_atom_of_its_element": {"Ni 3d": 0.16, "Ir 5d": 0.14, "B 2p": 0.018}}, "ground_state": {"method": "r²SCAN", "program": "our DFT code", "energy_above_hull_meV_per_atom": 56, "magnetic_order": "none"}, "notes_on_the_results": {"notes": ["Within 1.5 eV of the Fermi level the density of states, per eV and atom and averaged over about 0.1 eV, is highest (2.18) at −0.95 eV. It stays above half of that from −2.08 to −0.68 eV, which reaches beyond those 1.5 eV. Within 1.5 eV of the Fermi level it is lowest (0.088) at +0.05 eV."]}, "run_times": {"this_property": ["Our DFT code, r²SCAN single point with density of states (5 atoms, 9×9×9 k-mesh, 4,624-point k-mesh for the density of states): 21 s on 4 vCPUs (AMD EPYC)."]}}